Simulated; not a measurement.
{"formula": "Nb2CS2", "space_group": "R-3m", "property": "orbital make-up of the electronic states", "method": {"name": "r²SCAN+rVV10, with Löwdin's projections of the states", "program": "our DFT code", "known_error": "In our tests on 61 crystals, our DFT code and VASP agreed within 0.05 eV on a centre and 1 point on a share nine times in ten, but another choice of orbitals often changes a share by 10 to 60% of itself, and typically moves a centre by 0.1 eV, or by 0.3 for an early metal's d and 0.7 for a metal's p."}, "notes": ["Our DFT code projects the states on free atoms' orbitals, made orthogonal by Löwdin's method, and our own script averages over energy, so counts and shares are approximate.", "A shell's centre is the mean energy of the middle 80% of its filled states, over all its element's atoms, and its marks are the means around their 10% and 90% points. Its count includes its share of the bonds, so a formally empty shell has one too.", "Energies are from the Fermi level, and states are counted down to −17 eV. A shell may have gaps between its marks, so its centre is a mean and needn't be a level. Weight in a distant band can pull a mark far out, and the centre too.", "Densities of states are of both spins, and are converged to about 5%, except beside narrow peaks and in dips. Those at the Fermi level are averaged over about 0.1 eV, so beside a steep edge they take in its tail.", "The rest of the states lies in shells that aren't named, such as most elements' outer s, or in no orbital, as between the atoms. Most metals' empty p shells aren't projected on, so their neighbours' counts and shares take in part of that weight."], "values": {"filled_shells": {"Nb 4d": {"electrons_per_atom": 3.9, "centre_eV": null, "lower_mark_eV": null, "upper_mark_eV": -1.2}, "C 2p": {"electrons_per_atom": 3.2, "centre_eV": -4.59, "lower_mark_eV": -6.1, "upper_mark_eV": -2.1}, "S 3p": {"electrons_per_atom": 4.4, "centre_eV": -3.42, "lower_mark_eV": -5.5, "upper_mark_eV": -1.5}}, "states_at_the_fermi_level_per_eV_per_atom": 0.31, "mean_states_per_eV_per_atom_in_ranges_from_the_fermi_level": {"−1.5 to 0 eV": 0.29, "−0.3 to 0 eV": 0.21, "0 to 0.3 eV": 0.36, "0 to 1.5 eV": 0.32}, "shares_at_the_fermi_level_percent": {"Nb 4d": 53, "S 3p": 35, "C 2p": 9, "the rest": 3}, "states_at_the_fermi_level_per_eV_per_atom_of_its_element": {"Nb 4d": 0.41, "C 2p": 0.14, "S 3p": 0.27}}, "structure": {"cell": {"a": 3.283, "c": 25.682}, "sites": [["Nb", "6c", 0, 0, 0.3797], ["C", "3a", 0, 0, 0], ["S", "6c", 0, 0, 0.2241]], "relaxed_in": "r²SCAN+rVV10", "starting_structure": "a calculated one from the Materials Project"}, "ground_state": {"method": "r²SCAN+rVV10", "program": "our DFT code", "energy_above_hull_meV_per_atom": 36, "magnetic_order": "none"}, "notes_on_the_results": {"notes": ["Part of Nb 4d lies far down, among the s bands, which pull its lower mark down to −9.9 eV, and can pull its centre too, which comes out at −4.16 eV, so neither is given as a value.", "Within 1.5 eV of the Fermi level the density of states, per eV and atom and averaged over about 0.1 eV, is highest (0.69) at the upper end of that range. Within 1.5 eV of the Fermi level it is lowest (0.18) at −0.25 eV."]}, "run_times": {"this_property": ["Our DFT code, r²SCAN+rVV10 single point with density of states (5 atoms, 13×13×13 k-mesh, 23×23×23 k-mesh for the density of states): 20 s on 16 vCPUs (Intel Xeon)."]}}